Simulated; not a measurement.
{"formula": "YPSe2S2", "space_group": "P-1", "property": "relaxed structure and formation energy", "method": {"name": "r²SCAN+rVV10", "program": "dft", "known_error": "On layered crystals in our tests, it missed measured formation enthalpies by 0.08 eV per atom and volumes by 1.9% on average. Its competing phases and elements may have used any of our builds. Put on one zero, their energies agreed within 0.13 meV per atom in nine of ten, but about one magnetic run in fifty ended in another state."}, "notes": ["A learned potential took the relaxation's first steps, and DFT finished it. No distortion of lower symmetry was looked for, except any that an order of spins or orbitals brings, so the crystal may be unstable against one.", "The hull is built from a list of measured and predicted phases of these elements, in the same method. Most of those were relaxed by a learned potential and then loosely by DFT, which in a few left the potential's cell as it was.", "In our tests the cohesive energies of 22 transition metals missed by 0.4 eV per atom on average, and a compound carries its elements' errors in proportion.", "A label such as Se1 counts that element's sites, in the structure's order.", "The formation energy is relative to hcp Y (ferromagnetic in r²SCAN+rVV10, unlike the real metal; the moments lower that metal by about 40 meV per Y atom), black P (measured enthalpies usually start from red P or else from white P, which lies higher), trigonal Se and orthorhombic S₈.", "The gap in r²SCAN+rVV10 is typically 20 to 30% too narrow, by our tests."], "structure": {"cell": {"a": 6.618, "b": 6.681, "c": 7.143, "alpha": 84.85, "beta": 87.4, "gamma": 80.59}, "sites": [["Y", "2i", 0.2093, 0.2022, 0.0671], ["P", "2i", 0.3084, 0.7645, 0.8028], ["Se", "2i", 0.0817, 0.0425, 0.7331], ["Se", "2i", 0.4243, 0.2683, 0.3844], ["S", "2i", 0.1301, 0.54, 0.7879], ["S", "2i", 0.3939, 0.7759, 0.0759]], "relaxed_in": "r²SCAN+rVV10", "before_relaxation": {"source": "a calculated one from the Open Quantum Materials Database", "space_group": "P-1", "cell": {"a": 6.632, "b": 6.732, "c": 7.601, "alpha": 87.23, "beta": 87.4, "gamma": 81.25}, "sites": [["Y", "2i", 0.2082, 0.2073, 0.059], ["P", "2i", 0.3076, 0.7561, 0.8103], ["Se", "2i", 0.0795, 0.027, 0.7433], ["Se", "2i", 0.4199, 0.2763, 0.364], ["S", "2i", 0.1296, 0.529, 0.7962], ["S", "2i", 0.3883, 0.7816, 0.0681]]}}, "values": {"formation_energy_eV_per_atom": -1.095, "energy_above_hull_meV_per_atom": 18, "cohesive_energy_eV_per_atom": 4.34, "band_gap_eV": 1.77, "gap_is_direct": false, "least_direct_gap_eV": 1.86, "density_g_per_cm3": 3.66, "volume_Å3_per_atom": 25.85, "magnetic_order": "none", "dimensions_of_bonding": 2, "is_polar": false, "nearest_neighbours_Å": {"P–S": 2.07, "P–Se": 2.16, "Y–S": 2.8}, "neighbours": {"Y": "4 S at 2.80 to 2.91 Å and 3 Se (1 at 2.83, 1 at 2.91 and 1 at 2.96 Å)", "P": "2 S at 2.07 Å and 2 Se at 2.16 and 2.22 Å", "Se1": "1 P at 2.22 Å and 2 Y at 2.91 and 2.96 Å", "Se2": "1 P at 2.16 Å and 1 Y at 2.83 Å", "S1": "1 P at 2.07 Å and 2 Y at 2.82 and 2.87 Å", "S2": "1 P at 2.07 Å and 2 Y at 2.80 and 2.91 Å"}, "lowest_mixture_of_other_formulas": [{"formula": "YPS4", "space_group": "I4_1/acd", "share_of_atoms": 0.5, "formation_energy_eV_per_atom": -1.235, "structure_is_from": "the Materials Project"}, {"formula": "YPSe4", "space_group": "P2_1/c", "share_of_atoms": 0.5, "formation_energy_eV_per_atom": -0.992, "structure_is_by_analogy": true}], "energy_above_that_mixture_meV_per_atom": 18}, "notes_on_the_results": {"notes": ["Through its 3 Se and 4 S, Y shares edges with 3 Y and 3 P, and a corner with 1 P. Through its 2 Se and 2 S, P shares edges with 3 Y, and a corner with 1 Y.", "The strongest bonds, judged by their lengths, form layers, and the shortest contact between those is Se–Se at 3.67 Å.", "Another structure of this formula, one from OQMD in space group P-1 too but with its atoms arranged differently, lies 13 meV per atom below the crystal. That structure has a formation energy of −1.109 eV per atom and 24.8 Å³ per atom, and is listed with 12 atoms in its primitive cell. On its own mesh of k-points, that structure's gap is 1.7 eV in r²SCAN+rVV10.", "No moments survive from a start with parallel spins.", "The band gap is indirect, from a point near k = (0.5, 0.06, 0.22) to a point near k = (0.05, 0.02, 0.25). The least direct gap lies at a point near k = (0.12, −0.02, 0.36). Here k is in the reciprocal axes of the conventional cell."]}, "run_times": {"relaxation_and_ground_state": ["The learned potential PET-MAD, first guess at the structure, which DFT may not use (12 atoms): 13 s on 4 vCPUs (AMD EPYC).", "r²SCAN+rVV10 single point (12 atoms, 36 k-points, spin-polarised): 7 s on 16 vCPUs (AMD EPYC).", "r²SCAN+rVV10 relaxation, 2 runs (12 atoms): 12 s (140 k-points, 2 steps) and 14 s (36 k-points, 9 steps) on 16 vCPUs (AMD EPYC).", "r²SCAN+rVV10 single point with band energies, 3 runs (12 atoms, 36 k-points): from 6 s (bands at 15 k-points) to 9 s (bands at 76 k-points) on 16 vCPUs (AMD EPYC), summing to 22 s.", "Together these used 16 vCPU-minutes."]}}